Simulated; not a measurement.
{"formula": "NiIn2TiO6", "space_group": "R3", "property": "relaxed structure and formation energy", "method": {"name": "r²SCAN+U (U = 2.4 eV on Ni and 1.4 eV on Ti)", "program": "dft", "known_error": "On oxides and halides with a U in our tests, it missed measured formation enthalpies by 0.03 eV per atom and volumes by 1% on average. Its competing phases and elements may have used one too. Put on one zero, their energies agreed within 0.13 meV per atom in nine of ten, but about one magnetic run in fifty ended in another state."}, "notes": ["A learned potential took the relaxation's first steps, and DFT finished it. No distortion of lower symmetry was looked for, except any that an order of spins or orbitals brings, so the crystal may be unstable against one.", "The hull is built from a list of measured and predicted phases of these elements, in the same method. Most of those were relaxed by a learned potential and then loosely by DFT, which in a few left the potential's cell as it was.", "The energies of the metals with a U, and of O₂, F₂ and Cl₂, each have a shift that is fitted to measured formation enthalpies.", "A label such as In1 counts that element's sites, in the structure's order.", "The formation energy is relative to Ni's fitted energy, tetragonal In, Ti's fitted energy and O₂'s fitted energy.", "Our list of phases has no other structure of this formula, so none was compared.", "Its gap is called direct or indirect in the zone of the magnetic cell, which is twice as large as the crystal's primitive cell and folds its bands.", "In our tests on oxides of divalent Mn or Ni, the gap in r²SCAN with a U was mostly too narrow, by up to 1.8 eV.", "r²SCAN+U can choose the wrong magnetic order, or give one to a crystal that really has none."], "structure": {"cell": {"a": 5.286, "c": 14.035}, "sites": [["Ni", "3a", 0, 0, 0], ["In", "3a", 0, 0, 0.2158], ["In", "3a", 0, 0, 0.7115], ["Ti", "3a", 0, 0, 0.4989], ["O", "9b", 0.0052, 0.3776, 0.7682], ["O", "9b", 0.0259, 0.722, 0.5975]], "relaxed_in": "r²SCAN+U (U = 2.4 eV on Ni and 1.4 eV on Ti)", "before_relaxation": {"source": "a calculated one from the Alexandria database", "space_group": "R3", "cell": {"a": 5.34, "c": 14.215}, "sites": [["Ni", "3a", 0, 0, 0], ["In", "3a", 0, 0, 0.2172], ["In", "3a", 0, 0, 0.7112], ["Ti", "3a", 0, 0, 0.4985], ["O", "9b", 0.0036, 0.3776, 0.7691], ["O", "9b", 0.027, 0.7224, 0.5982]]}}, "values": {"formation_energy_eV_per_atom": -2.163, "energy_above_hull_meV_per_atom": 48, "band_gap_eV": 2.91, "gap_is_direct": false, "least_direct_gap_eV": 2.96, "density_g_per_cm3": 6.34, "volume_Å3_per_atom": 11.32, "magnetic_order": "antiferromagnetic", "kind_of_order_is_decided_in_this_method": true, "net_moment_μB_per_formula_unit": 0.0, "dimensions_of_bonding": 3, "is_polar": true, "nearest_neighbours_Å": {"Ti–O": 1.91, "Ni–O": 2.04, "In–O": 2.09}, "neighbours": {"Ni": "6 O (3 at 2.04 and 3 at 2.17 Å) [NiO₆ octahedron, angles 82 to 99°]", "In1": "6 O (3 at 2.09 and 3 at 2.29 Å) [InO₆ octahedron, angles 77 to 110°]", "In2": "6 O (3 at 2.14 and 3 at 2.22 Å) [InO₆ octahedron, angles 74 to 107°]", "Ti": "6 O (3 at 1.91 and 3 at 2.07 Å) [TiO₆ octahedron, angles 80 to 100°]", "O1": "1 Ti at 1.91 Å, 2 In at 2.14 and 2.29 Å and 1 Ni at 2.17 Å", "O2": "1 Ni at 2.04 Å, 1 Ti at 2.07 Å and 2 In at 2.09 and 2.22 Å"}, "shortest_distances_of_other_pairs_Å": {"In–Ti": 2.98, "Ni–In": 3.03, "In–In": 3.81, "Ni–Ti": 3.84}, "lowest_mixture_of_other_formulas": [{"formula": "In2O3", "space_group": "Ia-3", "share_of_atoms": 0.5, "formation_energy_eV_per_atom": -1.94, "structure_is_from": "the Materials Project"}, {"formula": "NiTiO3", "space_group": "R-3", "share_of_atoms": 0.5, "formation_energy_eV_per_atom": -2.482, "structure_is_from": "the Materials Project"}], "energy_above_that_mixture_meV_per_atom": 48}, "notes_on_the_results": {"notes": ["The lowest orders that were compared lie within 1 meV per magnetic atom of each other, so in this method the crystal would order only below about 10 K, if at all, unless other pairs of spins couple more strongly.", "Through its 6 O, Ni shares a face with 1 In, edges with 3 In, and corners with 3 In and 6 Ti. Through its 6 O, In1 shares a face with 1 Ni, edges with 3 Ti, and corners with 3 Ni and 6 In (In–O–In 122 to 124°). Through its 6 O, In2 shares a face with 1 Ti, edges with 3 Ni, and corners with 6 In (In–O–In 122 to 124°) and 3 Ti. Through its 6 O, Ti shares a face with 1 In, edges with 3 In, and corners with 6 Ni and 3 In.", "Occupations of the d shells' natural orbitals, out of 1 for each spin, with U = 2.4 eV on Ni and 1.4 eV on Ti: Ni, majority 1.00 × 3, 0.99 × 2 and minority 1.00 × 3, 0.14 × 2; Ti, 0.30 × 2, 0.16 × 3 in both spins."]}, "run_times": {"relaxation_and_ground_state": ["The learned potential PET-OMat, first guess at the structure, which DFT may not use (10 atoms): 8 s on 4 vCPUs (Intel Xeon).", "r²SCAN+U single point, 7 runs: from 8 s (10 atoms, 98 k-points, light settings) to 27 s (10 atoms, 7×7×7 k-mesh, spin-polarised) on 4 vCPUs (AMD EPYC), summing to 1.7 min.", "r²SCAN+U single point, 4 runs (spin-polarised): from 12 s (10 atoms, 392 k-points) to 21 s (20 atoms, 64 k-points, light settings) on 16 vCPUs (AMD EPYC), summing to 66 s.", "r²SCAN+U relaxation (10 atoms, 98 k-points, spin-polarised, 6 steps): 13 s on 16 vCPUs (AMD EPYC).", "r²SCAN+U single point with band energies, 2 runs (20 atoms, 196 k-points, spin-polarised): 18 s (bands at 17 k-points) and 28 s (bands at 46 k-points) on 16 vCPUs (AMD EPYC).", "Together these used 41 vCPU-minutes."]}}